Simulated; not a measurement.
{"formula": "Ti2MoSn", "space_group": "P4/mmm", "property": "surface energy and work function", "of": {"face": "(0 0 1)", "terminations": ["Ti, with Mo at 1.39 Å beneath it as cut", "Sn, with Ti at 1.67 Å beneath it as cut"]}, "method": {"name": "r²SCAN on a slab", "program": "dft", "known_error": "In our r²SCAN tests, work functions were 0.2 eV too low on average and up to 0.7 (37 faces of 16 crystals), and five elements' mean surface energies within 21% of measurement; compounds' are untested."}, "notes": ["The surface stress is rough: in our test on one face of a metal, it went from 0.8 to 1.9 N/m with the mesh and the thickness.", "The cut breaks 35.5 Ti–Sn (2.90 Å), 8.9 Mo–Sn (3.06 Å) and 8.9 Ti–Ti (3.34 Å) bonds per nm², for the two new faces together.", "The slab's two sides differ, so its energy and stress are their means, and any pair of numbers is in the order of the terminations.", "The slab is bare and stoichiometric. A learned potential (PET-OMat) chose its cut and starting positions, from which r²SCAN relaxed it, with its middle held. A reconstruction may have been missed, and no other thickness was tried.", "The values leave out spin–orbit coupling."], "values": {"mean_surface_energy_J_per_m2": 1.67, "work_function_eV": [3.52, 4.51], "mean_tensile_surface_stress_averaged_over_directions_N_per_m": 3.7, "outer_atoms_move_out_from_slab_middle_A": [{"Ti": -0.01}, {"Sn": 0.08}]}, "structure": {"cell": {"a": 3.357, "c": 6.122}, "sites": [["Ti", "2g", 0, 0, 0.2269], ["Mo", "1c", 0.5, 0.5, 0], ["Sn", "1d", 0.5, 0.5, 0.5]], "relaxed_in": "r²SCAN", "starting_structure": "a calculated one from the Open Quantum Materials Database", "slab": {"atoms": 12, "thickness_A": 18.4, "surface_cell": {"a": 3.36, "b": 3.36, "gamma": 90.0}}}, "ground_state": {"method": "r²SCAN", "program": "dft", "energy_above_hull_meV_per_atom": 36, "magnetic_order": "none"}, "notes_on_the_results": {"notes": ["Another cut of this face gives 1.63 J/m².", "The remaining notes are on the crystal's structure and ground state.", "The crystal lies 36 meV per atom above another structure of this formula, one built by analogy with a form of Ti₂NbSn, in space group Cmcm."]}, "run_times": {"this_property": ["The learned potential PET-OMat, first guess at the structure, which DFT may not use (4 atoms): 10 s on 4 vCPUs (AMD EPYC).", "The learned potential PET-OMat, screening and relaxations of candidate slabs, 3 runs (at most 112 atoms): from 21 s (1 face) to 2.3 min (14 faces) on 16 vCPUs (AMD EPYC), summing to 3.2 min.", "r²SCAN relaxation in a fixed cell, 3 runs (cell with vacuum): from 25 s (12 atoms, 121 k-points, 4 steps) to 4.8 min (24 atoms, 66 k-points, 5 steps) on 4 vCPUs (AMD EPYC), summing to 6.4 min.", "r²SCAN relaxation in a fixed cell, 3 runs (cell with vacuum): from 30 s (20 atoms, 66 k-points, 5 steps) to 61 s (40 atoms, 36 k-points, 6 steps) on 16 vCPUs, summing to 2.5 min.", "r²SCAN single point, 8 runs: from 19 s (4 atoms, 3,179 k-points) to 1.9 min (8 atoms, 1,700 k-points) on 4 vCPUs, summing to 6.5 min.", "r²SCAN single point, 4 runs: from 10 s (8 atoms, 1,620 k-points) to 55 s (40 atoms, 81 k-points, cell with vacuum) on 16 vCPUs, summing to 2.4 min.", "Together these used 3.0 vCPU-hours.", "These runs were for 6 cuts of its faces together."]}}